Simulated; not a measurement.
{"formula": "CaSeO4", "space_group": "Cmce", "property": "Seebeck coefficient against doping and temperature", "of": {"carriers": "electrons"}, "method": {"name": "Boltzmann equation at a constant relaxation time, on r²SCAN's bands with spin–orbit coupling", "program": "The DFT code and BoltzTraP2 26.3.1", "known_error": "In our only tests with gaps over 1 eV in r²SCAN, on three oxides and TiCoSb, whose gaps reach 2.2 eV, it fell short of all 14 measured coefficients, typically by a third."}, "notes": ["BoltzTraP2 interpolated the bands from 104 k-points that symmetry leaves distinct, and misses further points near the edges by about 2 meV.", "Each mass is that of one parabolic band with as many electrons and the same conductivity or Seebeck coefficient.", "The values without an axis are for grains of all orientations side by side.", "While one sign of carrier conducts, the coefficient depends on how the relaxation time changes with energy, and not on its length. The second set of values has scattering in proportion to the density of states, which in doped crystals missed measurements by more, nearly always falling short, and sometimes had the wrong sign.", "The highest power factor is sought among the dopings of 10¹⁷ to 10²¹ per cm³ that give the coefficient the carriers' own sign, and leave the Fermi level within 0.5 eV of the gap.", "Doping only moves the Fermi level in the static crystal's bands, which is crude at 10²¹ per cm³. Phonon drag and polarons are left out, and whether the crystal can be so doped or so heated isn't calculated.", "The remaining notes are on the crystal's structure and ground state.", "The gap in r²SCAN is typically 20 to 30% too narrow, by our tests."], "caution": "Some of these results are doubtful; see the notes after them.", "structure": {"cell": {"a": 7.204, "b": 14.414, "c": 6.376}, "sites": [["Ca", "8f", 0, 0.1247, 0.1204], ["Se", "8f", 0, 0.1233, 0.6165], ["O", "8f", 0, 0.0389, 0.7899], ["O", "8f", 0, 0.2184, 0.759], ["O", "16g", 0.1786, 0.1192, 0.4563]], "relaxed_in": "r²SCAN", "starting_structure": "a calculated one from the Materials Project"}, "values": {"net_doping_per_cm3": [1e+18, 1e+19, 1e+20, 1e+21], "seebeck_coefficient_microvolt_per_K": {"300 K": [-422, -230, -79, null], "600 K": [-514, -318, -140, null], "900 K": [-568, -371, -184, -52]}, "seebeck_coefficient_with_scattering_by_density_of_states_microvolt_per_K": {"300 K": [-371, -184, -49, null], "600 K": [-461, -266, -96, null], "900 K": [-512, -316, -133, 4]}, "seebeck_coefficient_by_axis_microvolt_per_K": {"a": {"300 K": [-422, -230, -79, null], "600 K": [-514, -318, -140, null], "900 K": [-570, -373, -187, -66]}, "b": {"300 K": [-422, -230, -78, null], "600 K": [-512, -316, -138, null], "900 K": [-565, -368, -180, -32]}, "c": {"300 K": [-422, -230, -79, null], "600 K": [-514, -318, -141, null], "900 K": [-569, -372, -185, -52]}}, "conductivity_over_relaxation_time_1e18_per_ohm_m_s": {"300 K": [0.048, 0.47, 4.5, null], "600 K": [0.045, 0.45, 4.3, null], "900 K": [0.043, 0.43, 4.1, 29]}, "conductivity_over_relaxation_time_by_axis_1e18_per_ohm_m_s": {"a": {"300 K": [0.048, 0.48, 4.5, null], "600 K": [0.046, 0.46, 4.4, null], "900 K": [0.044, 0.43, 4.2, 32]}, "b": {"300 K": [0.042, 0.42, 3.9, null], "600 K": [0.04, 0.39, 3.7, null], "900 K": [0.037, 0.37, 3.5, 22]}, "c": {"300 K": [0.053, 0.52, 5.0, null], "600 K": [0.05, 0.5, 4.8, null], "900 K": [0.048, 0.47, 4.6, 32]}}, "fermi_level_above_the_conduction_band_bottom_eV": {"300 K": [-0.06, 0.0, 0.13, null], "600 K": [-0.18, -0.06, 0.11, null], "900 K": [-0.32, -0.14, 0.08, 0.48]}, "conductivity_mass_in_electron_masses": {"300 K": [0.59, 0.6, 0.63, null], "600 K": [0.62, 0.63, 0.66, null], "900 K": [0.66, 0.66, 0.69, 0.98]}, "seebeck_mass_in_electron_masses": {"300 K": [0.57, 0.58, 0.59, null], "600 K": [0.58, 0.59, 0.59, null], "900 K": [0.59, 0.59, 0.6, 0.59]}, "highest_power_factor_over_relaxation_time_1e10_W_per_m_K2_s": {"300 K": 3.1, "600 K": 8.4, "900 K": 15}, "doping_at_that_power_factor_per_cm3": {"300 K": 4e+19, "600 K": 1e+20, "900 K": 2e+20}, "seebeck_coefficient_at_that_power_factor_microvolt_per_K": {"300 K": -130, "600 K": -137, "900 K": -144}, "gap_of_these_bands_eV": 4.56}, "ground_state": {"method": "r²SCAN", "program": "dft", "energy_above_hull_meV_per_atom": 0, "magnetic_order": "none"}, "notes_on_the_results": {"notes": ["The bands have a gap of 4.56 eV, against a gap of 4.56 eV without spin–orbit coupling.", "Within 0.3 eV of their bottom, the conduction bands have minima at Γ (one valley).", "A null Seebeck coefficient at one doping is where the Fermi level would lie over 0.5 eV beyond the gap, which wasn't calculated."]}, "run_times": {"this_property": ["r²SCAN+SOC single point with band energies, 3 runs (24 atoms, 36 k-points): from 28 s (bands at 27 k-points) to 89 s (bands at 92 k-points) on 16 vCPUs (AMD EPYC), summing to 2.4 min.", "BoltzTraP2, band interpolation and Boltzmann transport (24 atoms, 21 bands, 104 irreducible k-points): 6 s on 4 vCPUs (AMD EPYC).", "BoltzTraP2, band interpolation and search for valleys (24 atoms, 21 bands, 104 irreducible k-points): 3 s on 4 vCPUs (AMD EPYC).", "Together these used 40 vCPU-minutes."]}}